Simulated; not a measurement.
{"formula": "Ti3O", "space_group": "P-31c", "property": "core-level shift in X-ray photoemission", "of": {"line": "Ti 2p", "reference": "titanium, in space group 194"}, "method": {"name": "r²SCAN without spin–orbit coupling, with a core electron lifted to the Fermi level on one atom in a supercell of 48 atoms, and the valence electrons relaxed (ΔSCF). Our own script subtracts the reference crystal's result", "program": "VASP 6.6.1", "known_error": "In our tests on 43 lines of metals it missed the measured shifts by 0.3 eV on average, and Pd's and Pt's in intermetallics were about 0.6 too high."}, "notes": ["A positive shift is a higher binding energy than the reference's. The initial-state part is from the level's depth in the ground state, and the screening part is positive where the hole is screened less well than in the reference. Satellites, vibrations and surfaces are left out.", "The level's depth is from the crystal's own cell, and the screening part from two runs of the supercell with the same settings, with the hole and without. There the hole's atom is a species of its own, and the others may have softer PAW files.", "The reference was calculated at its measured structure.", "The remaining notes are on the crystal's structure and ground state.", "A real form can lie above another if it is made at high pressure or temperature. DFT can also misrank two forms, as r²SCAN puts rutile above anatase, and hcp Co above bcc."], "caution": "The crystal's structure or ground state is in some doubt; see the notes after the results.", "structure": {"cell": {"a": 5.133, "c": 9.467}, "sites": [["Ti", "12i", -0.0066, 0.3273, 0.6174], ["O", "2a", 0, 0, 0.25], ["O", "2c", "1/3", "2/3", 0.25]], "relaxed_in": "r²SCAN", "starting_structure": "a measured one from the Crystallography Open Database"}, "values": {"binding_energy_from_the_fermi_level_eV": 453.94, "binding_energy_shift_eV": 0.14, "initial_state_part_eV": 0.09, "screening_part_eV": 0.05, "counted_from": "the Fermi level", "reference_counted_from": "the Fermi level"}, "ground_state": {"method": "r²SCAN", "program": "our DFT code", "energy_above_hull_meV_per_atom": 6, "magnetic_order": "none"}, "notes_on_the_results": {"notes": ["The remaining notes are on the crystal's structure and ground state.", "The crystal lies 6 meV per atom above another structure of this formula, one from our own calculations in space group Cmmm."]}, "run_times": {"this_property": ["VASP, r²SCAN ground state with its core levels, 2 runs: 37 s (2 atoms, 6,776 k-points) and 4.6 min (16 atoms, 600 k-points) on 16 vCPUs (AMD EPYC).", "VASP, r²SCAN ΔSCF core-level binding energy from a ground state and a core-hole run, 2 runs: 8.3 min (36 atoms, 4×4×4 k-mesh) and 23 min (48 atoms, 48 k-points) on 16 vCPUs (AMD EPYC).", "Together these used 9.7 vCPU-hours.", "Its runs, timed or not, include those on its reference."]}}